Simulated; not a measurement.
{"formula": "Nb3Se4", "space_group": "C2/m", "property": "relaxed structure and formation energy", "method": {"name": "r²SCAN", "program": "dft", "known_error": "On compounds other than oxides and halides in our tests, it missed measured formation enthalpies by 0.06 eV per atom and volumes by 1.6% on average. Its competing phases and elements may have used any of our builds. Put on one zero, their energies agreed within 0.13 meV per atom in nine of ten, but about one magnetic run in fifty ended in another state."}, "notes": ["A learned potential took the relaxation's first steps, and DFT finished it. No distortion of lower symmetry was looked for, except any that an order of spins or orbitals brings, so the crystal may be unstable against one.", "The hull is built from a list of measured and predicted phases of these elements, in the same method. Most of those were relaxed by a learned potential and then loosely by DFT, which in a few left the potential's cell as it was.", "In our tests the cohesive energies of 22 transition metals missed by 0.4 eV per atom on average, and a compound carries its elements' errors in proportion.", "The states at the Fermi level are averaged over about 0.1 eV.", "A label such as Nb1 counts that element's sites, in the structure's order.", "The formation energy is relative to bcc Nb and trigonal Se.", "r²SCAN can give a metal moments that are too large, or that the real one lacks, and can choose the wrong order."], "values": {"formation_energy_eV_per_atom": -0.971, "energy_above_hull_meV_per_atom": 56, "cohesive_energy_eV_per_atom": 5.17, "band_gap_eV": 0.0, "states_at_fermi_level_per_eV_per_atom": 0.24, "unenhanced_sommerfeld_coefficient_mJ_per_K2_per_mol_of_atoms": 0.56, "density_g_per_cm3": 6.89, "volume_Å3_per_atom": 20.48, "magnetic_order": "antiferromagnetic", "kind_of_order_is_decided_in_this_method": true, "net_moment_μB_per_formula_unit": 0.0, "dimensions_of_bonding": 3, "is_polar": false, "nearest_neighbours_Å": {"Nb–Se": 2.57}, "neighbours": {"Nb1": "6 Se (2 at 2.63 and 4 at 2.69 Å) and 4 Nb (2 at 3.34 and 2 at 3.50 Å) [NbSe₆ octahedron, angles 81 to 99°]", "Nb2": "6 Se at 2.57 to 2.87 Å and 5 Nb (2 at 2.90, 1 at 3.34 and 2 at 3.50 Å) [NbSe₆ octahedron, uneven bonds, angles 76 to 112°]", "Se1": "4 Nb (2 at 2.57, 1 at 2.58 and 1 at 2.63 Å)", "Se2": "5 Nb (2 at 2.69, 2 at 2.76 and 1 at 2.87 Å)"}, "lowest_mixture_of_other_formulas": [{"formula": "Nb5Se8", "space_group": "P6_3/mmc", "share_of_atoms": 0.743, "formation_energy_eV_per_atom": -1.043, "structure_is_by_analogy": true}, {"formula": "Nb5Se4", "space_group": "I4/m", "share_of_atoms": 0.257, "formation_energy_eV_per_atom": -0.799, "structure_is_from": "the Materials Project"}], "energy_above_that_mixture_meV_per_atom": 9}, "measured": ["Measured on Nb3Se4 (P63/m): Sommerfeld coefficient 3.06 mJ/(K²·mol of atoms).", "Measured on Nb3Se4 (Nb3Te4 type, P63/m): band gap 0 eV (a metal, no gap).", "Measured on Nb3Se4 (P63/m): band gap 0 eV (a metal, no gap).", "Measured on Nb3Se4 (P63/m): volume 21.48 Å³/atom (diffraction)."], "structure": {"cell": {"a": 14.166, "b": 3.495, "c": 6.372, "beta": 114.68}, "sites": [["Nb", "2a", 0, 0, 0], ["Nb", "4i", 0.2562, 0, 0.3245], ["Se", "4i", 0.105, 0, 0.4509], ["Se", "4i", 0.36, 0, 0.0213]], "relaxed_in": "r²SCAN", "before_relaxation": {"source": "a guess, made by putting other elements into another crystal's structure, and relaxing or resizing it with learned potentials", "space_group": "C2/m", "cell": {"a": 14.051, "b": 3.433, "c": 6.441, "beta": 115}, "sites": [["Nb", "2a", 0, 0, 0], ["Nb", "4i", 0.255, 0, 0.3256], ["Se", "4i", 0.1021, 0, 0.4469], ["Se", "4i", 0.362, 0, 0.0283]]}}, "notes_on_the_results": {"notes": ["Through its 6 Se, Nb1 shares faces with 2 Nb, edges with 2 Nb, and corners with 12 Nb (Nb–Se–Nb 124 to 129°). Through its 6 Se, Nb2 shares a face with 1 Nb, edges with 6 Nb, and corners with 6 Nb (Nb–Se–Nb 124 to 129°).", "The crystal lies 56 meV per atom above another structure of this formula, a measured one (COD 1528080) in space group P6_3/m. That structure has a formation energy of −1.028 eV per atom and 22.1 Å³ per atom, and is listed with 14 atoms in its primitive cell. On its own mesh of k-points, that structure's gap is zero in r²SCAN.", "The relaxed crystal is itself among the listed phases, one built by analogy with a form of V₃Se₄.", "It has no gap, as the valence and conduction bands overlap, by at least 0.25 eV."]}, "run_times": {"relaxation_and_ground_state": ["The learned potential PET-MAD, first guess at the structure, which DFT may not use (7 atoms): 15 s on 4 vCPUs (AMD EPYC).", "r²SCAN single point, 2 runs (7 atoms): 14 s (405 k-points, light settings) and 19 s (64 k-points, spin-polarised) on 4 vCPUs (AMD EPYC).", "r²SCAN single point, 20 runs (spin-polarised): from 7 s (7 atoms, 384 k-points, light settings) to 85 s (28 atoms, 144 k-points, light settings) on 16 vCPUs, summing to 8.7 min.", "r²SCAN relaxation, 2 runs (spin-polarised): 21 s (7 atoms, 288 k-points, 8 steps) and 57 s (14 atoms, 150 k-points, 7 steps) on 16 vCPUs (AMD EPYC).", "r²SCAN single point with band energies, 3 runs (14 atoms, 7×7×7 k-mesh, spin-polarised): from 40 s (bands at 30 k-points) to 85 s (bands at 454 k-points) on 16 vCPUs (AMD EPYC), summing to 2.9 min.", "Together these used 3.5 vCPU-hours."]}}